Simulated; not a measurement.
{"formula": "WAl3", "space_group": "C2/m", "property": "relaxed structure and formation energy", "method": {"name": "r²SCAN", "program": "our DFT code", "known_error": "On alloys and other crystals with few anions or none in our tests, it missed measured formation enthalpies by 0.05 eV per atom and volumes by 1.5% on average. Its competing phases and elements may have used one too. Put on one zero, their energies agreed within 0.13 meV per atom in nine of ten, but about one magnetic run in fifty ended in another state."}, "notes": ["A learned potential took the relaxation's first steps, and DFT finished it. No distortion of lower symmetry was looked for, except any that an order of spins or orbitals brings, so the crystal may be unstable against one.", "The values with spin–orbit coupling rest on a further run, with no atom moved. All the others leave it out. In our tests on six compounds, our DFT code and VASP differed by 0.01 eV per atom on average in the coupling's effect on the formation energy.", "The hull is built from a list of measured and predicted phases of these elements, in the same method. Most of those were relaxed by a learned potential and then loosely by DFT, which in a few left the potential's cell as it was.", "In our tests the cohesive energies of 22 transition metals missed by 0.4 eV per atom on average, and a compound carries its elements' errors in proportion.", "A label such as W1 counts that element's sites, in the structure's order.", "The formation energy is relative to bcc W and fcc Al."], "caution": "Some of these results are doubtful; see the notes after them.", "structure": {"cell": {"a": 16.342, "b": 3.61, "c": 8.299, "beta": 102.08}, "sites": [["W", "4i", 0.0734, 0, 0.1779], ["W", "4i", 0.3063, 0, 0.2727], ["Al", "4i", 0.0642, 0, 0.6769], ["Al", "4i", 0.1876, 0, 0.9705], ["Al", "4i", 0.189, 0, 0.4788], ["Al", "4i", 0.3117, 0, 0.7807], ["Al", "4i", 0.433, 0, 0.5788], ["Al", "4i", 0.4397, 0, 0.0852]], "relaxed_in": "r²SCAN", "before_relaxation": {"source": "a guess, made by putting other elements into another crystal's structure, and relaxing or resizing it with learned potentials", "space_group": "C2/m", "cell": {"a": 16.308, "b": 3.635, "c": 8.296, "beta": 102.84}, "sites": [["W", "4i", 0.0726, 0, 0.1758], ["W", "4i", 0.3085, 0, 0.275], ["Al", "4i", 0.0639, 0, 0.6781], ["Al", "4i", 0.1878, 0, 0.9709], ["Al", "4i", 0.1888, 0, 0.4768], ["Al", "4i", 0.3107, 0, 0.7793], ["Al", "4i", 0.4319, 0, 0.583], ["Al", "4i", 0.4404, 0, 0.0842]]}}, "values": {"formation_energy_eV_per_atom": -0.199, "energy_above_hull_meV_per_atom": 0, "cohesive_energy_eV_per_atom": 4.89, "band_gap_eV": 0.0, "states_at_fermi_level_per_eV_per_atom": 0.04, "unenhanced_sommerfeld_coefficient_mJ_per_K2_per_mol_of_atoms": 0.09, "density_g_per_cm3": 7.35, "volume_Å3_per_atom": 14.96, "magnetic_order": "none", "formation_energy_with_spin_orbit_eV_per_atom": -0.182, "band_gap_with_spin_orbit_eV": 0.0, "states_at_fermi_level_with_spin_orbit_per_eV_per_atom": 0.04, "dimensions_of_bonding": 3, "is_polar": false, "nearest_neighbours_Å": {"W–Al": 2.57, "Al–Al": 2.65}, "neighbours": {"W1": "11 Al at 2.57 to 2.81 Å and 1 W at 3.39 Å", "W2": "12 Al at 2.61 to 2.93 Å [cuboctahedron]", "Al1": "9 Al (8 at 2.69 to 2.87 and 1 at 3.23 Å) and 3 W (2 at 2.75 and 1 at 2.77 Å)", "Al2 and Al3": "8 Al at 2.66 to 2.87 Å and 4 W at 2.73 to 2.83 Å [cuboctahedron]", "Al4": "4 W (2 at 2.57 and 2 at 2.61 Å) and 8 Al at 2.74 to 2.92 Å [cuboctahedron]", "Al5": "9 Al at 2.66 to 3.11 Å and 3 W (2 at 2.73 and 1 at 2.92 Å) [cuboctahedron]", "Al6": "7 Al at 2.65 to 3.11 Å and 5 W (4 at 2.81 and 1 at 2.93 Å) [cuboctahedron]"}, "lowest_mixture_of_other_formulas": [{"formula": "W3Al8", "space_group": "C2/m", "share_of_atoms": 0.786, "formation_energy_eV_per_atom": -0.2, "structure_is_by_analogy": true}, {"formula": "WAl5", "space_group": "P6_322", "share_of_atoms": 0.214, "formation_energy_eV_per_atom": -0.18, "structure_is_from": "the Materials Project"}], "energy_above_that_mixture_meV_per_atom": -4}, "notes_on_the_results": {"notes": ["The states at the Fermi level are averaged over about 0.1 eV. Its bands overlap so little that this average may be what gives it most of them, so they and the Sommerfeld coefficient are only rough.", "An estimate puts this formula's other structure higher. It rests on a stored DFT result in VASP's r²SCAN+rVV10, shifted by a fit to the scale of our DFT code's r²SCAN. Only the shift depends on a structure that a learned potential relaxed. The nearest is in space group I4/mmm, and is estimated to lie about 100 meV per atom higher.", "The relaxed crystal is itself among the listed phases, one built by analogy with a form of MoAl₃.", "No moments survive from a start with parallel spins.", "It has no gap, as the valence and conduction bands overlap, by at least 0.20 eV.", "With spin–orbit coupling it has no gap, as the valence and conduction bands overlap by at least 0.08 eV. Without it there is none, as they overlap by at least 0.20 eV. The two overlaps come from different k-points, so a change in them needn't all be the coupling's.", "Its bands, in r²SCAN, touch or overlap only slightly, and that functional can close a real gap."]}, "run_times": {"relaxation_and_ground_state": ["The learned potential PET-MAD, first guess at the structure, which DFT may not use (16 atoms): 10 s on 4 vCPUs (AMD EPYC).", "Our DFT code, r²SCAN single point (16 atoms, 60 k-points, spin-polarised): 14 s on 4 vCPUs (AMD EPYC).", "Our DFT code, r²SCAN single point, 3 runs (16 atoms): from 6 s (160 k-points, light settings) to 9 s (450 k-points) on 16 vCPUs (AMD EPYC), summing to 23 s.", "Our DFT code, r²SCAN relaxation (16 atoms, 160 k-points, 6 steps): 14 s on 16 vCPUs (AMD EPYC).", "Our DFT code, r²SCAN single point with band energies, 3 runs (16 atoms, 192 k-points): from 4 s (bands at 20 k-points) to 12 s (bands at 282 k-points) on 16 vCPUs (AMD EPYC), summing to 23 s.", "Our DFT code, r²SCAN single point with density of states (16 atoms, 96 k-points, 768-point k-mesh for the density of states): 11 s on 16 vCPUs (AMD EPYC).", "Our DFT code, r²SCAN+SOC single point with density of states (16 atoms, 96 k-points, 768-point k-mesh for the density of states): 1.9 min on 16 vCPUs (AMD EPYC).", "Our DFT code, r²SCAN+SOC single point with band energies (16 atoms, 96 k-points, bands at 13 k-points): 21 s on 16 vCPUs (AMD EPYC).", "Together these used 56 vCPU-minutes."]}}